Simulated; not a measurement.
{"formula": "C18H14O2S2", "space_group": "P-1", "property": "spin–orbit splittings at the band edges", "method": {"name": "r²SCAN with spin–orbit coupling", "program": "dft", "known_error": "In our tests on 11 semiconductors with no atom heavier than tellurium, r²SCAN's split-off energies were typically 5% under the measured ones (in Carrier and Wei, arXiv:cond-mat/0403409), while its gaps are usually too narrow, and its spin splittings have had only one test against measurement (Sakano et al., arXiv:1205.3005)."}, "notes": ["The bands, and so the gap, were made self-consistent with spin–orbit coupling, with no atom moved.", "The crystal has an inversion, which with time reversal keeps every level twofold, so no band's spins are split.", "Coordinates of k are in the reciprocal axes of the conventional cell."], "caution": "The crystal's structure or ground state is in some doubt; see the notes after the results.", "structure": {"cell": {"a": 3.784, "b": 9.793, "c": 10.636, "alpha": 112.28, "beta": 91.45, "gamma": 93.22}, "sites": [["C", "2i", 0.0198, 0.4229, 0.4742], ["C", "2i", 0.0629, 0.8275, 0.7053], ["C", "2i", 0.0674, 0.9116, 0.252], ["C", "2i", 0.1084, 0.0736, 0.8584], ["C", "2i", 0.1031, 0.6729, 0.6517], ["C", "2i", 0.1807, 0.9282, 0.8343], ["C", "2i", 0.1816, 0.646, 0.1652], ["C", "2i", 0.1982, 0.784, 0.2645], ["C", "2i", 0.3399, 0.5302, 0.1935], ["H", "2i", 0.0597, 0.6223, 0.065], ["H", "2i", 0.1809, 0.1679, 0.9517], ["H", "2i", 0.1603, 0.3801, 0.5405], ["H", "2i", 0.2429, 0.6329, 0.7203], ["H", "2i", 0.3175, 0.8924, 0.9059], ["H", "2i", 0.3292, 0.7996, 0.3619], ["H", "2i", 0.4524, 0.5652, 0.2997], ["O", "2i", 0.3584, 0.4021, 0.1135], ["S", "2i", 0.1356, 0.0821, 0.3857]], "relaxed_in": "r²SCAN+rVV10", "starting_structure": "a measured one from the Crystallography Open Database"}, "values": {"r²SCAN_gap_without_the_coupling_eV": 0.88, "r²SCAN_gap_with_the_coupling_eV": 0.88, "valence_top_at": "Γ", "conduction_bottom_at": "near k = (−0.49, 0.29, 0.07)", "valence_spin_splitting_meV": 0, "valence_spin_splitting_coefficient_α_eV_Å": 0, "conduction_spin_splitting_meV": 0, "conduction_spin_splitting_coefficient_α_eV_Å": 0}, "ground_state": {"method": "r²SCAN+rVV10", "program": "dft", "energy_above_hull_meV_per_atom": 237, "magnetic_order": "none"}, "notes_on_the_results": {"notes": ["Without the coupling, neither edge is a threefold level that lies clear of the other bands, so no split-off energy is given.", "The remaining notes are on the crystal's structure and ground state.", "Its volume ends 8% smaller than in the measured structure from which it began. The calculation leaves out thermal and zero-point expansion.", "In our tests on crystals of molecules, so narrow a gap in r²SCAN+rVV10 was typically 25 to 40% narrower than HSE06's, which may itself be too narrow."]}, "run_times": {"this_property": ["r²SCAN single point, 2 runs (36 atoms): 6 s (24 k-points) and 12 s (120 k-points) on 16 vCPUs (AMD EPYC).", "r²SCAN single point with band energies, 2 runs (36 atoms, 72 k-points): 12 s (bands at 97 k-points) and 15 s (bands at 225 k-points) on 16 vCPUs (AMD EPYC).", "r²SCAN+SOC single point with band energies (36 atoms, 48 k-points, with a search for the band edges over many further k-points): 34 s on 16 vCPUs (AMD EPYC).", "Together these used 21 vCPU-minutes."]}}